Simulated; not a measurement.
{"formula": "Rb2CuVCl6", "space_group": "P-3m1", "property": "refractive index and optical absorption", "method": {"name": "r²SCAN+U+rVV10 by independent particles, moved to HSE06's gap, without excitons, local fields, phonons or spin–orbit coupling", "program": "dft", "known_error": "We have no test on magnets, and in our tests on 54 other crystals with direct gaps over 1.2 eV, it missed the refractive index measured below the gap by 3% on average."}, "notes": ["HSE06 can hold up moments and open a false gap in a compound that is really a metal, as many with one d electron or a mixed valence are.", "The onsets share the error of HSE06's gap. In our tests on 44 magnetic insulators of 3d metals, HSE06 missed the measured gap, mostly an edge of absorption, by 0.7 eV on average, and was usually too wide.", "The remaining notes are on the crystal's structure and ground state.", "r²SCAN binds monovalent Cu in halides too weakly against divalent Cu and the metal, by 0.3 to 0.5 eV for each Cu atom in our tests against measurement. So it makes the real CuCl, CuBr and CuI unstable, and halides with less Cu too stable.", "In our tests on five chlorides and bromides, the gap in r²SCAN with a U was up to 1.5 eV too narrow.", "r²SCAN+U+rVV10 can choose the wrong magnetic order, or give one to a crystal that really has none."], "caution": "Some of these results are doubtful; see the notes after them.", "structure": {"cell": {"a": 6.963, "c": 5.793}, "sites": [["Rb", "2d", "1/3", "2/3", 0.2446], ["Cu", "1a", 0, 0, 0], ["V", "1b", 0, 0, 0.5], ["Cl", "6i", 0.1635, 0.8365, 0.7377]], "relaxed_in": "r²SCAN+U+rVV10 (U = 1 eV on V)", "starting_structure": "a calculated one, made by putting other elements into a structure from the Materials Project or the Crystallography Open Database and relaxing it with the learned potential PET-OMat"}, "values": {"refractive_index_at_long_wavelengths": 1.9, "electronic_permittivity": 3.61, "refractive_index_at_589_nm": 1.65, "refractive_index_at_589_nm_by_polarisation": {"across c": 1.43, "along c": 2.08}, "birefringence_at_long_wavelengths": 0.128, "birefringence_at_589_nm": 0.649, "abbe_number": null, "onset_of_direct_absorption_at_1_per_μm_eV": 1.71, "onset_above_band_gap_eV": 0.07, "onset_of_direct_absorption_at_10_per_μm_eV": 1.87, "direct_absorption_at_589_nm_per_μm": 7.2, "efficiency_of_an_ideal_solar_cell_0.5_μm_thick_by_direct_absorption_percent": 20.7}, "ground_state": {"method": "r²SCAN+U+rVV10", "program": "dft", "energy_above_hull_meV_per_atom": 1, "magnetic_order": "ferromagnetic", "kind_of_order_is_decided_in_this_method": false}, "notes_on_the_results": {"notes": ["Every transition is moved up by 1.56 eV, which makes the least direct gap 1.71 eV, as in HSE06. The band gap in HSE06 is 1.64 eV, and without phonons nothing is absorbed between the two.", "The transition across r²SCAN+U+rVV10's least direct gap, at A, is weak: its Kane energy 2|p|²/m is 0.08 eV, as a mean over polarisations (0.13 across c and 0.00 along c). That is summed over the 2 transitions within about 0.03 eV of the lowest. No transition at that point up to 3.0 eV higher has a mean Kane energy of 1 eV.", "Some polarisation reaches 1 per μm at 1.71 eV, and at 1.81 eV all of them do, a spread of 0.10 eV. By axis, it is first reached at 1.71 eV across c and 1.81 eV along c.", "Up to 9 eV, the mean ε₂, smoothed by 0.1 eV, has 8 peaks, of which the lowest in energy and the most prominent are 1.7 at 1.9 eV, 2.2 at 2.8 eV, 1.2 at 4.6 eV and 2.9 at 8.1 eV.", "Light of 589 nm lies above the direct gap, so the index there is the real part of a complex one, which we haven't tested and which can change fast with the wavelength. The mean index rises by 0.1113 from 656 to 486 nm, for an Abbe number of 5.7, which doesn't count, since the crystal absorbs at or near those wavelengths.", "The mean indices, the absorption, its onsets and the efficiency are from n and k averaged over the three principal polarisations, whose permittivities are the eigenvalues of the complex tensor. The electronic permittivity is the mean of those eigenvalues in the static limit, and so needn't be the mean index squared. At 589 nm the three polarisations have indices of 1.43, 1.43 and 2.08, and coefficients 4πk/λ of 7.8, 7.8 and 5.8 per μm. Where the polarisations differ much, a real film or powder can be far from their mean, depending on its grains' size and orientation.", "Sunlight (AM1.5G) offers 24.3 mA/cm² above the band gap of 1.64 eV, of which a film 500 nm thick on a mirror, with no reflection at its front, absorbs 16.8 by direct transitions. With only the radiative loss of a perfect absorber with that gap, a film's efficiency would be 20.7%. That is as uncertain as the absorption near the edge.", "The shift exceeds the gap that it corrects, so the strength of the absorption near the edge is uncertain. Where that absorption is strong, the index is uncertain too, even at long wavelengths. In a magnet one shift for all transitions is crude, and those within an ion's own shell, which colour many such crystals, are missing.", "The remaining notes are on the crystal's structure and ground state.", "The magnetic order is undecided, since the lowest states are too close to rank with confidence.", "The gap depends on the order: in r²SCAN+U+rVV10 and on the same k-points, another state, with opposed spins and no net moment, has a gap that is 0.09 eV wider."]}, "run_times": {"this_property": ["HSE06 single point with band energies (10 atoms, 36 k-points, bands at 2 k-points, spin-polarised): 31 s on 16 vCPUs (Intel Xeon).", "r²SCAN+U+rVV10 single point with independent-particle optics (10 atoms, 180 k-points, 45-point k-mesh for the optics, 97 bands, k·p interpolation between the k-points, spin-polarised): 43 s on 16 vCPUs (Intel Xeon).", "r²SCAN+U+rVV10 single point with independent-particle optics (10 atoms, 180 k-points, 1 k-point for the optics, 19 empty bands, spin-polarised): 43 s on 16 vCPUs (Intel Xeon).", "Together these used 31 vCPU-minutes."]}}